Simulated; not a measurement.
{"formula": "C7H7MgNO6", "space_group": "C2/c", "property": "band gap", "method": {"name": "HSE06, without phonons or spin–orbit coupling, but for the values that name the coupling", "program": "dft"}, "notes": ["HSE06's band edges were sought on its k-mesh, at points where the ground state's bands lie at or near their edges, and where its own levels pointed to a narrower gap. So a place that symmetry doesn't fix is usually taken from those bands, and is only rough.", "Coordinates of k are in the reciprocal axes of the conventional cell."], "values": {"band_gap_eV": 4.91, "gap_type": "indirect, but nearly direct", "valence_top_at": "near k = (0.09, 0, −0.26)", "conduction_bottom_at": "near k = (0.57, 0.04, −0.49)", "least_direct_gap_eV": 4.94, "least_direct_gap_at": "near k = (0.39, 0, −0.42)", "band_gap_with_spin_orbit_eV": 4.91}, "structure": {"cell": {"a": 9.878, "b": 12.023, "c": 7.066, "beta": 107.09}, "sites": [["N", "4e", 0, 0.1515, 0.25], ["H", "4e", 0, 0.8289, 0.25], ["H", "8f", 0.0757, 0.3992, 0.6255], ["H", "8f", 0.1184, 0.2743, 0.61], ["H", "8f", 0.1974, 0.1419, 0.2089], ["Mg", "4e", 0, 0.3415, 0.25], ["C", "4e", 0, 0.9191, 0.25], ["C", "8f", 0.1111, 0.0937, 0.2314], ["C", "8f", 0.1183, 0.0219, 0.7381], ["C", "8f", 0.2487, 0.4211, 0.2673], ["O", "8f", 0.047, 0.3308, 0.5479], ["O", "8f", 0.139, 0.4788, 0.2522], ["O", "8f", 0.2459, 0.317, 0.2851]], "relaxed_in": "r²SCAN+rVV10", "starting_structure": "a measured one from the Crystallography Open Database"}, "ground_state": {"method": "r²SCAN+rVV10", "program": "dft", "energy_above_hull_meV_per_atom": 145, "band_gap_eV": 3.79, "magnetic_order": "none"}, "notes_on_the_results": {"notes": ["Spin–orbit coupling doesn't change the gap in r²SCAN on this structure, and so is taken not to change HSE06's."], "on_the_method": {"known_error": "In our tests on crystals other than halides to which it gave 4 to 6 eV, HSE06 missed 14 measured band gaps by 0.4 eV on average, nearly always too narrow, and 28 edges of absorption by as much, either way."}}, "run_times": {"this_property": ["HSE06 single point with band energies (44 atoms, 12 k-points, bands at 6 k-points): 34 s on 16 vCPUs (AMD EPYC).", "r²SCAN single point (44 atoms, 24 k-points): 16 s on 4 vCPUs (AMD EPYC).", "r²SCAN single point (44 atoms, 96 k-points): 13 s on 16 vCPUs (AMD EPYC).", "r²SCAN single point with band energies, 3 runs (44 atoms, 24 k-points): from 12 s (bands at 27 k-points) to 15 s (bands at 68 k-points) on 16 vCPUs (AMD EPYC), summing to 41 s.", "r²SCAN+SOC single point with band energies (44 atoms, 24 k-points, with a search for the band edges over many further k-points): 18 s on 16 vCPUs (AMD EPYC).", "Together these used 29 vCPU-minutes.", "Of these, the runs added for a study of the band edges with spin–orbit coupling (methods run: r²SCAN, r²SCAN+SOC) used 20 vCPU-minutes.", "A calculation may also rest on runs that weren't added for it."]}}